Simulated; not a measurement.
{"formula": "Ni3Se4", "space_group": "R-3m", "property": "magnetic ground state among collinear orders", "method": {"name": "r²SCAN+rVV10", "program": "dft", "known_error": "On metals of V to Ni other than oxides and halides in our tests, it told rightly whether a magnet has a net moment or is an antiferromagnet in 82 of 96, made strong magnets' net moments 14% too large on average, and gave moments to 13 of 22 that have no magnetic order. Its competing phases and elements may have used any of our builds. Put on one zero, their energies agreed within 0.13 meV per atom in nine of ten, but about one magnetic run in fifty ended in another state."}, "caution": "Some of these results are doubtful; see the notes after them.", "values": {"magnetic_order": "none", "kind_of_order_is_decided_in_this_method": true, "net_moment_μB_per_formula_unit": 0.0}, "structure": {"cell": {"a": 3.538, "c": 33.257}, "sites": [["Ni", "3a", 0, 0, 0], ["Ni", "6c", 0, 0, 0.1468], ["Se", "6c", 0, 0, 0.2967], ["Se", "6c", 0, 0, 0.449]], "relaxed_in": "r²SCAN+rVV10", "starting_structure": "a guess, made by putting other elements into a known structure and scaling its cell"}, "ground_state": {"method": "r²SCAN+rVV10", "program": "dft", "energy_above_hull_meV_per_atom": 100}, "notes_on_the_results": {"notes": ["The crystal lies 100 meV per atom above another structure of this formula, one from the Materials Project in space group Fd-3m.", "Another structure of this formula, a measured one (COD 9009244) in space group C2/m, lies 67 meV per atom below the crystal.", "No lower state came from starting with parallel or opposed spins."]}}